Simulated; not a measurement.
{"formula": "KH4C2PO6", "space_group": "P2_1", "property": "second-order optical susceptibility", "method": {"name": "r²SCAN perturbation theory to third order, for the electrons at low frequency with the ions held", "program": "The DFT code, with our own scripts for the figures over directions", "known_error": "In our tests on 17 crystals with gaps over 1.5 eV in r²SCAN, a main entry was typically 15% from the one measured with infrared light and at worst 3 times it, in NaNO₂, and small entries were far rougher."}, "notes": ["The response has local fields but no excitons, and keeps r²SCAN's own gap, which is about 5.8 eV on its k-mesh, though a mesh can miss the band edges.", "d is half of χ⁽²⁾, in Voigt's notation with x along a, y along b and z normal to both. Symmetry, and Kleinman's at low frequency, gives the entries that aren't listed, and all change sign in the inverted crystal.", "A powder's d is Kurtz and Perry's root mean square over orientations, which ignores phase matching. The largest d is a size, without its sign.", "Miller's ratio is the powder's d over the cube of the mean linear susceptibility.", "The groups that contain hydrogen are held in one orientation here. In a real crystal such groups often turn or are disordered, which can average their share of the effect away.", "The remaining notes are on the crystal's structure and ground state.", "The gap in r²SCAN is typically 20 to 30% too narrow, by our tests."], "structure": {"cell": {"a": 7.89, "b": 4.591, "c": 8.589, "beta": 100.09}, "sites": [["K", "2a", 0.2136, 0, 0.0305], ["H", "2a", 0.0492, 0.3714, 0.7137], ["H", "2a", 0.2142, 0.2611, 0.4991], ["H", "2a", 0.3813, 0.3989, 0.4077], ["H", "2a", 0.4781, 0.1029, 0.792], ["C", "2a", 0.1343, 0.5863, 0.33], ["C", "2a", 0.2691, 0.4602, 0.4583], ["P", "2a", 0.3692, 0.5536, 0.7617], ["O", "2a", 0.0579, 0.8196, 0.3699], ["O", "2a", 0.1012, 0.4705, 0.199], ["O", "2a", 0.2129, 0.4367, 0.8205], ["O", "2a", 0.318, 0.6643, 0.583], ["O", "2a", 0.4549, 0.8095, 0.8524], ["O", "2a", 0.4941, 0.8078, 0.2454]], "relaxed_in": "r²SCAN", "starting_structure": "a measured one from the Crystallography Open Database"}, "values": {"powder_d_pm_per_V": 0.1, "largest_d_with_pump_and_harmonic_polarised_alike_pm_per_V": 0.15, "light_polarised_for_that_d": "at θ = 60° from z and φ = 124° from x", "d_pm_per_V": {"d22": 0.11, "d23": 0.08, "d16": 0.08, "d14": -0.03}, "refractive_indices_for_light_polarised": {"at θ = 62° from z and φ = 180° from x": 1.485, "along b": 1.528, "at θ = 28° from z and φ = 0° from x": 1.544}, "miller_ratio_pm_per_V": 0.045}, "ground_state": {"method": "r²SCAN", "program": "dft", "energy_above_hull_meV_per_atom": 101, "magnetic_order": "none"}, "run_times": {"this_property": ["r²SCAN DFPT Raman tensors and χ⁽²⁾ with their ground state (28 atoms, 16 k-points, 36-point k-mesh for the density and further k-points of its own for the field's response): 30 s on 16 vCPUs (AMD EPYC)."]}}